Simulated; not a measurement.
{"formula": "Ca3Cu2Si4O14", "space_group": "C2/c", "property": "effective masses", "method": {"name": "r²SCAN without spin–orbit coupling or phonons, as the bare bands' conductivity masses, averaged over each edge's carriers at 300 K", "program": "The DFT code and BoltzTraP2 26.3.1"}, "notes": ["A carrier's mass is the harmonic mean over directions.", "The distance to the next band is the least at one k-point, among the states within 0.1 eV of the edge.", "A density-of-states mass is that of one band with both spins which would hold as many carriers.", "The moments are held in their order, which a real crystal may have lost at 300 K. Another order, even of nearly the same energy, can halve or double a heavy mass.", "Coordinates of k are in the reciprocal axes of the conventional cell.", "The remaining notes are on the crystal's structure and ground state.", "r²SCAN can choose the wrong magnetic order, or give one to a crystal that really has none."], "caution": "Some of these results are doubtful; see the notes after them.", "values": {"electron_mass_mₑ": 13, "electron_masses_by_direction_mₑ": {"at 4° from c": 5.8, "along b": 31, "at 4° from the normal to the bc plane": 41}, "electron_density_of_states_mass_mₑ": 6.8, "effective_density_of_conduction_states_at_300_K_per_cm3": 4.4e+20, "conduction_bottom_at": "Γ", "distance_to_the_next_conduction_band_of_its_spin_eV": 0.0, "distance_to_the_conduction_bottom_of_the_other_spin_eV": 0.08, "hole_mass_mₑ": 20, "hole_masses_by_direction_mₑ": {"at 11° from [10−1]": 15, "along b": 21, "at 22° from [101]": 28}, "hole_density_of_states_mass_mₑ": 8.5, "effective_density_of_valence_states_at_300_K_per_cm3": 6.2e+20, "valence_top_at": "near k = (0.21, 0, 0.19)", "distance_to_the_next_valence_band_of_its_spin_eV": 0.0, "distance_to_the_valence_top_of_the_other_spin_eV": 0.06}, "structure": {"cell": {"a": 16.977, "b": 7.462, "c": 10.02, "beta": 121.68}, "sites": [["Ca", "4e", 0, 0.3404, 0.25], ["Ca", "8f", 0.1952, 0.0278, 0.452], ["Cu", "4a", 0, 0, 0], ["Cu", "4e", 0, 0.7876, 0.25], ["Si", "8f", 0.1228, 0.3205, 0.6467], ["Si", "8f", 0.1807, 0.3005, 0.1641], ["O", "8f", 0.0511, 0.3959, 0.6924], ["O", "8f", 0.0588, 0.0392, 0.7099], ["O", "8f", 0.0777, 0.1954, 0.4911], ["O", "8f", 0.1167, 0.1609, 0.0314], ["O", "8f", 0.164, 0.5086, 0.096], ["O", "8f", 0.1831, 0.2981, 0.3263], ["O", "8f", 0.2137, 0.2362, 0.8053]], "relaxed_in": "r²SCAN", "starting_structure": "a calculated one from the Materials Project"}, "ground_state": {"method": "r²SCAN", "program": "dft", "energy_above_hull_meV_per_atom": 49, "magnetic_order": "ferrimagnetic"}, "notes_on_the_results": {"notes": ["HSE06 puts the valence top at zone-boundary point k = (0.5, 0.5, 0), so the holes' masses may differ from these.", "The gap of these bands, 0.81 eV, is well under HSE06's, 2.33, so their edges may be other states than the real ones, or have other shapes.", "The remaining notes are on the crystal's structure and ground state.", "Where a spin is spread over several atoms, as here, the gap in r²SCAN was typically about half of HSE06's in our tests."], "on_the_method": {"known_error": "We have no test on magnets or on bands as narrow as its electrons' and holes', whose masses depend strongly on the functional, and whose real carriers often hop as small polarons."}}, "run_times": {"this_property": ["r²SCAN single point with band energies, 8 runs (46 atoms, 72 k-points, spin-polarised): from 57 s (bands at 1 k-point) to 6.8 min (bands at 160 k-points) on 16 vCPUs, summing to 22 min.", "BoltzTraP2, band interpolation and Boltzmann transport (46 atoms, 15 bands, 363 irreducible k-points): 5 s on 4 vCPUs (AMD EPYC).", "Together these used 5.8 vCPU-hours."]}}